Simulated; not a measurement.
{"formula": "Ba7PtAu3", "space_group": "Cm", "property": "relaxed structure and formation energy", "method": {"name": "r²SCAN", "program": "our DFT code", "known_error": "On alloys and other crystals with few anions or none in our tests, it missed measured formation enthalpies by 0.05 eV per atom and volumes by 1.5% on average. Its competing phases and elements may have used any of our builds. Put on one zero, their energies agreed within 0.13 meV per atom in nine of ten, but about one magnetic run in fifty ended in another state."}, "notes": ["A learned potential took the relaxation's first steps, and DFT finished it. No distortion of lower symmetry was looked for, except any that an order of spins or orbitals brings, so the crystal may be unstable against one.", "The values with spin–orbit coupling rest on a further run, with no atom moved. All the others leave it out. In our tests on six compounds, our DFT code and VASP differed by 0.01 eV per atom on average in the coupling's effect on the formation energy.", "The hull is built from a list of measured and predicted phases of these elements, in the same method. Most of those were relaxed by a learned potential and then loosely by DFT, which in a few left the potential's cell as it was.", "In our tests the cohesive energies of 22 transition metals missed by 0.4 eV per atom on average, and a compound carries its elements' errors in proportion.", "The states at the Fermi level are averaged over about 0.1 eV.", "A label such as Ba1 counts that element's sites, in the structure's order.", "The formation energy is relative to bcc Ba, fcc Pt and fcc Au.", "Our list of phases has no other structure of this formula, so none was compared."], "values": {"formation_energy_eV_per_atom": -0.587, "energy_above_hull_meV_per_atom": 66, "cohesive_energy_eV_per_atom": 3.33, "band_gap_eV": 0.0, "states_at_fermi_level_per_eV_per_atom": 0.74, "unenhanced_sommerfeld_coefficient_mJ_per_K2_per_mol_of_atoms": 1.73, "density_g_per_cm3": 6.44, "volume_Å3_per_atom": 40.97, "magnetic_order": "none", "formation_energy_with_spin_orbit_eV_per_atom": -0.572, "band_gap_with_spin_orbit_eV": 0.0, "states_at_fermi_level_with_spin_orbit_per_eV_per_atom": 0.74, "dimensions_of_bonding": 3, "is_polar": true, "nearest_neighbours_Å": {"Ba–Pt": 2.97, "Ba–Au": 3.23}, "neighbours": {"Ba1": "3 Au (2 at 3.45 and 1 at 3.49 Å), 1 Pt at 3.45 Å and 5 Ba (2 at 4.04, 1 at 4.17 and 2 at 4.28 Å)", "Ba2": "1 Pt at 2.99 Å, 3 Au (1 at 3.37 and 2 at 3.85 Å) and 4 Ba (1 at 4.17, 1 at 4.20 and 2 at 4.29 Å)", "Ba3": "1 Pt at 2.97 Å, 3 Au (2 at 3.23 and 1 at 3.33 Å) and 2 Ba at 3.85 Å", "Ba4": "3 Au (1 at 3.28, 1 at 3.36 and 1 at 3.49 Å), 1 Pt at 3.39 Å and 5 Ba at 3.89 to 4.29 Å", "Ba5": "1 Pt at 3.29 Å, 3 Au (1 at 3.34, 1 at 3.36 and 1 at 3.76 Å) and 5 Ba at 3.85 to 4.25 Å", "Pt": "7 Ba at 2.97 to 3.45 Å [pentagonal bipyramid]", "Au1": "7 Ba at 3.33 to 3.76 Å", "Au2": "7 Ba at 3.23 to 3.85 Å"}, "lowest_mixture_of_other_formulas": [{"formula": "Ba3Au2", "space_group": "R-3", "share_of_atoms": 0.455, "formation_energy_eV_per_atom": -0.657, "structure_is_from": "the Materials Project"}, {"formula": "Ba3Pt", "space_group": "R-3", "share_of_atoms": 0.364, "formation_energy_eV_per_atom": -0.579, "structure_is_from": "our own calculations"}, {"formula": "BaAu", "space_group": "Pnma", "share_of_atoms": 0.182, "formation_energy_eV_per_atom": -0.789, "structure_is_from": "the Materials Project"}], "energy_above_that_mixture_meV_per_atom": 66}, "structure": {"cell": {"a": 9.963, "b": 12.283, "c": 8.081, "beta": 114.29}, "sites": [["Ba", "2a", 0, 0, 0], ["Ba", "2a", 0.1792, 0, 0.6164], ["Ba", "2a", 0.5094, 0, 0.1476], ["Ba", "4b", 0.0984, 0.3379, 0.6715], ["Ba", "4b", 0.2693, 0.2543, 0.2305], ["Pt", "2a", 0.3352, 0, 0.3703], ["Au", "2a", 0.8173, 0, 0.5268], ["Au", "4b", 0.4163, 0.2271, 0.9279]], "relaxed_in": "r²SCAN", "before_relaxation": {"source": "a calculated one from the Alexandria database", "space_group": "Cm", "cell": {"a": 10.039, "b": 12.473, "c": 8.117, "beta": 113.79}, "sites": [["Ba", "2a", 0, 0, 0], ["Ba", "2a", 0.1801, 0, 0.612], ["Ba", "2a", 0.5119, 0, 0.1349], ["Ba", "4b", 0.1021, 0.3396, 0.6646], ["Ba", "4b", 0.2721, 0.2521, 0.2276], ["Pt", "2a", 0.3359, 0, 0.3619], ["Au", "2a", 0.8183, 0, 0.5183], ["Au", "4b", 0.4209, 0.2297, 0.9229]]}}, "notes_on_the_results": {"notes": ["No lower state came from starting with parallel spins."]}, "run_times": {"relaxation_and_ground_state": ["The learned potential PET-MAD, first guess at the structure, which DFT may not use (11 atoms): 13 s on 4 vCPUs (AMD EPYC).", "Our DFT code, r²SCAN single point, 2 runs (11 atoms): 22 s (80 k-points, light settings) and 95 s (3×3×3 k-mesh, spin-polarised) on 4 vCPUs (AMD EPYC).", "Our DFT code, r²SCAN single point, 2 runs (11 atoms, 80 k-points, spin-polarised, light settings): 22 to 27 s each on 16 vCPUs (AMD EPYC).", "Our DFT code, r²SCAN relaxation, 2 runs (11 atoms): 23 s (100 k-points, 5 steps) and 23 s (192 k-points, 2 steps) on 16 vCPUs (AMD EPYC).", "Our DFT code, r²SCAN single point with band energies (11 atoms, 96 k-points, bands at 177 k-points): 34 s on 16 vCPUs (AMD EPYC).", "Our DFT code, r²SCAN single point with density of states (11 atoms, 45 k-points, 360-point k-mesh for the density of states): 23 s on 16 vCPUs (Intel Xeon).", "Our DFT code, r²SCAN+SOC single point with density of states (11 atoms, 45 k-points, 360-point k-mesh for the density of states): 85 s on 16 vCPUs (AMD EPYC).", "Together these used 72 vCPU-minutes."]}}